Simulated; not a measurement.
{"formula": "LaIrCuGa2", "space_group": "P4/nmm", "property": "relaxed structure and formation energy", "method": {"name": "r²SCAN", "program": "dft", "known_error": "On alloys and other crystals with few anions or none in our tests, it missed measured formation enthalpies by 0.05 eV per atom and volumes by 1.5% on average. Its competing phases and elements may have used any of our builds. Put on one zero, their energies agreed within 0.13 meV per atom in nine of ten, but about one magnetic run in fifty ended in another state."}, "notes": ["A learned potential took the relaxation's first steps, and DFT finished it. No distortion of lower symmetry was looked for, except any that an order of spins or orbitals brings, so the crystal may be unstable against one.", "The values with spin–orbit coupling rest on a further run, with no atom moved. All the others leave it out.", "The hull is built from a list of measured and predicted phases of these elements, in the same method. Most of those were relaxed by a learned potential and then loosely by DFT, which in a few left the potential's cell as it was.", "In our tests the cohesive energies of 22 transition metals missed by 0.4 eV per atom on average, and a compound carries its elements' errors in proportion.", "The states at the Fermi level are averaged over about 0.1 eV.", "A label such as Ga1 counts that element's sites, in the structure's order.", "The formation energy is relative to double hcp La, fcc Ir, fcc Cu and α-Ga.", "Our list of phases has no other structure of this formula, so none was compared."], "structure": {"origin_choice": 2, "cell": {"a": 4.288, "c": 10.083}, "sites": [["La", "2c", 0.25, 0.25, 0.2438], ["Ir", "2a", 0.75, 0.25, 0], ["Cu", "2c", 0.25, 0.25, 0.6269], ["Ga", "2b", 0.75, 0.25, 0.5], ["Ga", "2c", 0.25, 0.25, 0.8736]], "relaxed_in": "r²SCAN", "before_relaxation": {"source": "a calculated one from the Open Quantum Materials Database", "space_group": "P4/nmm", "origin_choice": 2, "cell": {"a": 4.311, "c": 10.102}, "sites": [["La", "2c", 0.25, 0.25, 0.2436], ["Ir", "2a", 0.75, 0.25, 0], ["Cu", "2c", 0.25, 0.25, 0.6286], ["Ga", "2b", 0.75, 0.25, 0.5], ["Ga", "2c", 0.25, 0.25, 0.8725]]}}, "values": {"formation_energy_eV_per_atom": -0.656, "energy_above_hull_meV_per_atom": 13, "cohesive_energy_eV_per_atom": 4.78, "band_gap_eV": 0.0, "states_at_fermi_level_per_eV_per_atom": 0.49, "unenhanced_sommerfeld_coefficient_mJ_per_K2_per_mol_of_atoms": 1.15, "density_g_per_cm3": 9.57, "volume_Å3_per_atom": 18.53, "magnetic_order": "none", "formation_energy_with_spin_orbit_eV_per_atom": -0.649, "band_gap_with_spin_orbit_eV": 0.0, "states_at_fermi_level_with_spin_orbit_per_eV_per_atom": 0.49, "dimensions_of_bonding": 3, "is_polar": false, "nearest_neighbours_Å": {"Cu–Ga": 2.49, "Ir–Ga": 2.49, "La–Ga": 3.25}, "neighbours": {"La": "8 Ga (4 at 3.25 and 4 at 3.36 Å), 4 Ir at 3.26 Å and 4 Cu at 3.30 Å", "Ir": "4 Ga at 2.49 Å, 4 Ir at 3.03 Å and 4 La at 3.26 Å [distorted cuboctahedron]", "Cu": "5 Ga (1 at 2.49 and 4 at 2.50 Å) and 4 La at 3.30 Å", "Ga1": "4 Cu at 2.50 Å, 4 Ga at 3.03 Å and 4 La at 3.36 Å", "Ga2": "1 Cu at 2.49 Å, 4 Ir at 2.49 Å and 4 La at 3.25 Å"}, "shortest_distances_of_other_pairs_Å": {"Cu–Cu": 3.97}, "lowest_mixture_of_other_formulas": [{"formula": "La2Ir3Ga5", "space_group": "Ibam", "share_of_atoms": 0.577, "formation_energy_eV_per_atom": -0.831, "structure_is_from": "Alexandria"}, {"formula": "LaCu13", "space_group": "Fm-3c", "share_of_atoms": 0.215, "formation_energy_eV_per_atom": -0.077, "structure_is_from": "the Materials Project"}, {"formula": "LaGa2", "space_group": "P6/mmm", "share_of_atoms": 0.127, "formation_energy_eV_per_atom": -0.819, "structure_is_from": "the Materials Project"}, {"formula": "LaIrGa", "space_group": "Pnma", "share_of_atoms": 0.081, "formation_energy_eV_per_atom": -0.853, "structure_is_by_analogy": true}], "energy_above_that_mixture_meV_per_atom": 13}, "notes_on_the_results": {"notes": ["The relaxed crystal is itself among the listed phases, one from OQMD.", "No lower state came from starting with parallel or opposed spins."]}, "run_times": {"relaxation_and_ground_state": ["The learned potential PET-MAD, first guess at the structure, which DFT may not use (10 atoms): 13 s on 4 vCPUs (Intel Xeon).", "r²SCAN single point, 8 runs (10 atoms): from 7 s (196 k-points, light settings) to 21 s (486 k-points) on 4 vCPUs (AMD EPYC), summing to 1.8 min.", "r²SCAN single point, 4 runs (20 atoms, spin-polarised, light settings): from 13 s (98 k-points) to 22 s (96 k-points) on 16 vCPUs (AMD EPYC), summing to 63 s.", "r²SCAN relaxation (10 atoms, 196 k-points, 6 steps): 22 s on 4 vCPUs (AMD EPYC).", "r²SCAN single point with band energies (10 atoms, 256 k-points, bands at 126 k-points): 11 s on 16 vCPUs (AMD EPYC).", "r²SCAN single point with density of states (10 atoms, 147 k-points, 1,176-point k-mesh for the density of states): 22 s on 4 vCPUs (AMD EPYC).", "r²SCAN+SOC single point with density of states (10 atoms, 147 k-points, 1,176-point k-mesh for the density of states): 26 s on 16 vCPUs (AMD EPYC).", "Together these used 38 vCPU-minutes."]}}